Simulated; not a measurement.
{"formula": "Sc12Ni5In", "space_group": "Immm", "property": "Bader charges", "method": {"name": "r²SCAN, with Bader's analysis of the density", "program": "our DFT code", "known_error": "In our tests on over 100 crystals, our DFT code's and VASP's mean charges of an element differed by 0.01 e in the median, and by about 0.3 e at most, in perchlorates, where our DFT code's match a calculation with all the electrons."}, "notes": ["Sites are numbered by element in the order of the structure's list, and are given only where an element's atoms differ by 0.05 e or more.", "A Bader charge is not an oxidation state: in a salt it's usually smaller, and in an alloy it also counts how the atoms share the space.", "Our own script averages the atoms' charges, and gives any maximum of the density on a bond between two like atoms of a non-metal or metalloid to those atoms.", "Electrons between the atoms, as in an electride, count as an atom's unless the density has a maximum there."], "structure": {"cell": {"a": 8.739, "b": 8.793, "c": 9.226}, "sites": [["Sc", "8l", 0, 0.1953, 0.2204], ["Sc", "8m", 0.301, 0, 0.3235], ["Sc", "8n", 0.2852, 0.1832, 0], ["Ni", "2a", 0, 0, 0], ["Ni", "4g", 0, 0.356, 0], ["Ni", "4j", 0.5, 0, 0.1263], ["In", "2c", 0.5, 0.5, 0]], "relaxed_in": "r²SCAN", "starting_structure": "a calculated one from the Alexandria database"}, "values": {"mean_charges_e": {"Sc": 1.14, "Ni": -2.21, "In": -2.64}, "charges_of_unlike_sites_e": {"Sc1": 0.88, "Sc2": 1.24, "Sc3": 1.3, "Ni1": -2.5, "Ni2": -2.13, "Ni3": -2.14}, "mean_basin_volumes_Å3": {"Sc": 15.1, "Ni": 26.4, "In": 41.4}}, "ground_state": {"method": "r²SCAN", "program": "our DFT code", "energy_above_hull_meV_per_atom": 0, "magnetic_order": "none"}, "run_times": {"this_property": ["Our DFT code, r²SCAN single point with Bader charges (18 atoms, 256 k-points): 33 s on 16 vCPUs (AMD EPYC)."]}}